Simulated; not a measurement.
{"formula": "CuSbS3", "space_group": "R-3", "property": "band gap", "method": {"name": "HSE06, without phonons or spin–orbit coupling, but for the values that name the coupling", "program": "dft", "known_error": "In our tests on 80 compounds of Cu or Ag, HSE06 missed the measured gap by 0.35 eV on average, and was usually too narrow."}, "notes": ["The change that spin–orbit coupling makes to the gap is from HSE06 made self-consistent with it.", "Coordinates of k are in the reciprocal axes of the conventional cell."], "values": {"band_gap_eV": 0.87, "gap_type": "indirect", "valence_top_at": "zone-boundary point k = (0, 0, 1.5)", "conduction_bottom_at": "Γ", "least_direct_gap_eV": 0.93, "least_direct_gap_at": "Γ", "band_gap_with_spin_orbit_eV": 0.86, "least_direct_gap_with_spin_orbit_eV": 0.91}, "structure": {"cell": {"a": 6.282, "c": 18.16}, "sites": [["Cu", "6c", 0, 0, 0.0752], ["Sb", "6c", 0, 0, 0.3345], ["S", "18f", 0.0033, 0.3522, 0.9168]], "relaxed_in": "r²SCAN+rVV10", "starting_structure": "a calculated one from the Alexandria database"}, "ground_state": {"method": "r²SCAN+rVV10", "program": "dft", "energy_above_hull_meV_per_atom": 38, "band_gap_eV": 0.29, "band_gap_with_spin_orbit_eV": 0.27, "magnetic_order": "none"}, "notes_on_the_results": {"notes": ["The coupling changes the ground state's gap, and its direct gaps on average, by so little that the bands are taken not to be inverted by it."]}, "run_times": {"this_property": ["HSE06 single point with band energies, 2 runs (10 atoms, 81 k-points): 17 s (bands at 3 k-points) and 29 s (bands at 2 k-points) on 16 vCPUs.", "HSE06 single point (10 atoms, 81 k-points): 33 s on 16 vCPUs (Intel Xeon).", "HSE06+SOC single point with band energies, 2 runs (10 atoms, 81 k-points): 84 s (bands at 1 k-point) and 4.0 min (bands at 3 k-points) on 32 vCPUs (AMD EPYC).", "Together these used 3.2 vCPU-hours."]}}